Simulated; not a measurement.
{"formula": "Fe2VSe4", "space_group": "C2/m", "property": "surface energy and work function", "of": {"face": "(2 0 -1)", "termination": "Se, with Se at 0.22 Å and Fe at 0.73 Å beneath it as cut"}, "method": {"name": "r²SCAN on a slab", "program": "dft", "known_error": "In our r²SCAN tests on four faces of Fe and Ni, work functions were 0.25 to 1.0 eV too low, and Fe's mean surface energy matched measurement; other magnets' are untested."}, "notes": ["The slab was started in the crystal's magnetic order, and no other was tried at the face.", "The surface stress is rough: in our test on one face of a metal, it went from 0.8 to 1.9 N/m with the mesh and the thickness.", "Layers, chains or molecules can stay where the learned potential left them, with forces under the limit, so the outer atoms' moves are unsure.", "The moments are sizes, for each element's outermost atoms, however deep those lie. Each is within a sphere whose radius is about 0.4 of its atom's shortest bond, so a change in that bond at the face changes the value by that alone.", "The cut breaks no bond between nearest neighbours.", "The slab is bare and stoichiometric. A learned potential (PET-OMat) chose its cut and starting positions, from which r²SCAN relaxed it. A reconstruction may have been missed, and no other thickness was tried.", "The remaining notes are on the crystal's structure and ground state.", "Without a U, r²SCAN can turn an insulating sulfide or selenide with moments into a metal, as r²SCAN did GaV₄S₈ in our tests, though most such metals had no gap in HSE06 either.", "r²SCAN can give a metal moments that are too large, or that the real one lacks, and can choose the wrong order."], "caution": "Some of these results are doubtful; see the notes after them.", "values": {"surface_energy_J_per_m2": 0.061, "cleavage_energy_meV_per_A2": 7.6, "work_function_eV": 5.14, "tensile_surface_stress_averaged_over_directions_N_per_m": 0.2, "outer_atoms_move_out_from_slab_middle_A": {"Se": 0.01}, "moment_within_spheres_of_topmost_atoms_μB": {"Fe": 3.2, "V": 1.91}, "their_moment_within_spheres_in_the_crystal_μB": {"Fe": 3.22, "V": 1.89}}, "structure": {"cell": {"a": 14.713, "b": 3.462, "c": 7.011, "beta": 126.35}, "sites": [["Fe", "4i", 0.2362, 0, 0.3243], ["V", "2a", 0, 0, 0], ["Se", "4i", 0.1169, 0, 0.462], ["Se", "4i", 0.3721, 0, 0.0062]], "relaxed_in": "r²SCAN", "starting_structure": "a calculated one from the Materials Project", "slab": {"atoms": 28, "thickness_A": 12.8, "surface_cell": {"a": 6.74, "b": 6.92, "gamma": 74.3}}}, "ground_state": {"method": "r²SCAN", "program": "dft", "energy_above_hull_meV_per_atom": 79, "magnetic_order": "antiferromagnetic"}, "notes_on_the_results": {"notes": ["The face is weakly bound and r²SCAN lacks long-range dispersion forces, so its surface energy may be too low.", "The remaining notes are on the crystal's structure and ground state.", "Another structure of this formula, one from the Materials Project in space group Cm, lies 12 meV per atom below the crystal.", "In its magnetic order, a distortion strains the crystal by up to 0.8% and shifts atoms by up to 0.07 Å, which is averaged out in the structure that is given."]}, "run_times": {"this_property": ["The learned potential PET-OMat, first guess at the structure, which DFT may not use (14 atoms): 8 s on 4 vCPUs (AMD EPYC).", "The learned potential PET-OMat, screening and relaxations of candidate slabs (at most 96 atoms, 13 faces): 4.7 min on 16 vCPUs (AMD EPYC).", "r²SCAN relaxation in a fixed cell (28 atoms, 36 k-points, spin-polarised, cell with vacuum, 5 steps): 59 s on 16 vCPUs (AMD EPYC).", "r²SCAN single point, 2 runs (spin-polarised): 72 s (28 atoms, 72 k-points, cell with vacuum) and 79 s (14 atoms, 792 k-points) on 16 vCPUs (AMD EPYC).", "Together these used 2.2 vCPU-hours."]}}